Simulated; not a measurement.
{"formula": "Ti2WO6", "space_group": "C2/m", "property": "dielectric response", "method": {"name": "r²SCAN+U (U = 1.4 eV on Ti and 3 eV on W) finite displacements for the vibrations and the Born charges, by forces and Berry phases, and HSE06 perturbation theory for the electronic permittivity, at 0 K, in its magnetic order and averaged over that order's domains", "program": "dft", "known_error": "In our tests of this method on magnetic insulators in which HSE06 gave a value, most of them with a U, the electronic permittivity was typically 5% from the measured one (12 crystals, whose mean errors reached 10%), and the static one typically 7% (15, many measured at room temperature, whose mean errors reached 21%), but no tested crystal had a moment on a 4d or 5d metal."}, "notes": ["Perturbation theory here doesn't take r²SCAN with spin, so the electronic permittivity is HSE06's, on the same structure.", "The indices and the reflectance, at normal incidence, hold well below the gap and above the vibrations, and the polarisability is by Clausius and Mossotti's relation. A single permittivity is a mean over directions, and the single index and the reflectance follow from the mean electronic permittivity. The principal indices are listed lowest first, and the birefringence is their spread.", "Tensors have x along a and y in the plane of a and b, and a Born tensor is that of the atom at its site's listed position, with a row for each direction of the field. An element's sites are numbered in the structure's order.", "The listed frequencies are harmonic, at Γ and transverse, with each degenerate set given once. Stability away from Γ wasn't calculated.", "The values leave out spin–orbit coupling.", "The remaining notes are on the crystal's structure and ground state.", "The gap in r²SCAN+U may be too narrow, but a U on Mo or W can also open a gap in a crystal that is really a metal.", "The magnetic orders were compared without spin–orbit coupling, which is strong on W, and can change which is lowest.", "r²SCAN+U can choose the wrong magnetic order, or give one to a crystal that really has none.", "With a U, an order of the d orbitals can distort a crystal far more than it really does."], "caution": "Some of these results are doubtful; see the notes after them.", "values": {"static_permittivity": 58.8, "electronic_permittivity": 9.03, "ionic_permittivity": 49.7, "refractive_index": 3.0, "principal_refractive_indices": [2.899, 2.977, 3.133], "birefringence": 0.234, "reflectance_below_the_gap": 0.251, "electronic_polarisability_Å3_per_formula_unit": 16.7, "static_permittivity_tensor": [[66.6, 0, 7.3], [0, 85.0, 0], [7.3, 0, 24.7]], "electronic_permittivity_tensor": [[9.63, 0, -0.38], [0, 8.4, 0], [-0.38, 0, 9.05]], "born_charges_e": [{"site": "Ti", "mean": 6.03, "tensor": [[6.82, 0, 0.03], [0, 6.99, 0], [0.18, 0, 4.26]]}, {"site": "W", "mean": 5.5, "tensor": [[4.66, 0, 0.69], [0, 5.86, 0], [0.86, 0, 5.96]]}, {"site": "O1", "mean": -2.76, "tensor": [[-2.65, 0, 1.2], [0, -3.4, 0], [1.33, 0, -2.24]]}, {"site": "O2", "mean": -3.01, "tensor": [[-3.26, 0.13, -0.79], [0.26, -3.26, -1.25], [-0.97, -1.52, -2.5]]}], "infrared_active_frequencies_cm-1": [195, 209, 222, 249, 250, 376, 415, 418, 448, 502, 529, 620], "permittivity_that_each_adds": [24.3, 17.7, 1.74, 0.24, 0.6, 0.18, 0.54, 1.32, 2.1, 0.48, 0.54, 0.01], "other_optical_frequencies_cm-1": [58, 290, 309, 342, 381, 426, 438, 441, 460, 562, 605, 721], "highest_polar_longitudinal_frequency_cm-1": 709}, "structure": {"cell": {"a": 5.029, "b": 8.639, "c": 4.423, "beta": 90.74}, "sites": [["Ti", "4g", 0, 0.3354, 0], ["W", "2c", 0, 0, 0.5], ["O", "4i", 0.3442, 0, 0.2352], ["O", "8j", 0.166, 0.1675, 0.7626]], "relaxed_in": "r²SCAN+U (U = 1.4 eV on Ti and 3 eV on W)", "starting_structure": "a calculated one from the Alexandria database"}, "ground_state": {"method": "r²SCAN+U", "program": "dft", "energy_above_hull_meV_per_atom": 56, "magnetic_order": "ferromagnetic"}, "notes_on_the_results": {"notes": ["Of the 49.7 that the ions add to the mean permittivity, 24.3 comes from the vibration at 195 cm⁻¹ (kinetic energy 71% O and 23% Ti) and 17.7 from that at 209 cm⁻¹ (53% O and 45% Ti). The polar vibrations' mean frequency, weighted by what each adds and taken over inverse squares, is 211 cm⁻¹.", "The lowest optical vibration's kinetic energy is 99% Ti, and the highest one's 100% O.", "Where the gap without exact exchange is narrow or closed, as it is here, HSE06's electronic permittivity can be far off.", "The structure's symmetry forbids piezoelectricity.", "For comparison, the crystal was relaxed again and calculated wholly in PBEsol, with a U of 6.2 eV on W. Its volume there is 0.4% smaller. That gives a mean electronic permittivity of 7.46 and a static one of 67.3, with the lowest vibration at 24 cm⁻¹. That relaxation, and any run in PBEsol with phonons or Berry phases, count in this record's times, but not in its values.", "The remaining notes are on the crystal's structure and ground state.", "The crystal's structure is within 0.1 Å of space group P-31m.", "The crystal's relaxation began in space group P-31m with 9 atoms in the primitive cell, and didn't keep that symmetry.", "The gap depends on the magnetic order: on the k-points of the final runs in r²SCAN+U, an order with opposed spins at +1.7 meV per W has a gap about 0.5 eV wider than the given order's."]}, "run_times": {"this_property": ["r²SCAN+U finite-difference Γ-point phonons with their ground state (9 atoms, 448 k-points, spin-polarised): 15 min on 16 vCPUs (AMD EPYC).", "r²SCAN+U single point with Berry-phase polarisation, 28 runs (9 atoms, 576 k-points, spin-polarised): 63 s to 1.9 min each on 16 vCPUs (AMD EPYC), summing to 39 min.", "HSE06 single point (9 atoms, 120 k-points, spin-polarised): 8.7 min on 16 vCPUs (AMD EPYC).", "HSE06 DFPT permittivity and Born charges with their ground state (9 atoms, 120 k-points, 10×10×10 k-mesh for the field's response in a reduced basis, 14×14×14 k-mesh for the sum of the electric susceptibility, 3×3×3 k-mesh for the exact exchange in that response, spin-polarised): 78 min on 32 vCPUs (Intel Xeon).", "PBEsol+U single point, 5 runs (9 atoms, spin-polarised): from 5 s (64 k-points, light settings) to 23 s (512 k-points) on 4 vCPUs, summing to 48 s.", "PBEsol+U search for the lowest filling of the orbitals, 2 runs (9 atoms, 36 k-points, spin-polarised, light settings): 3 to 19 s each on 4 vCPUs (AMD EPYC).", "PBEsol+U relaxation (9 atoms, 216 k-points, spin-polarised, 9 steps): 30 s on 4 vCPUs (AMD EPYC 9R45).", "PBEsol+U relaxation (9 atoms, 448 k-points, spin-polarised, 2 steps): 10 s on 16 vCPUs (AMD EPYC).", "PBEsol+U single point with band energies (9 atoms, 448 k-points, bands at 643 k-points, spin-polarised): 4 s on one H100 GPU.", "PBEsol+U single point with band energies, 2 runs (9 atoms, 448 k-points, spin-polarised): 46 s (bands at 24 k-points) and 51 s (bands at 15 k-points) on 4 vCPUs (Intel Xeon).", "PBEsol+U DFPT Γ-point phonons, permittivity and Born charges with their ground state (9 atoms, 448 k-points, 896-point k-mesh for the field's response in a reduced basis, 2,016-point k-mesh for the sum of the electric susceptibility, spin-polarised): 21 min on 16 vCPUs (AMD EPYC).", "Together these used 65 vCPU-hours and 4 s of an H100."]}}